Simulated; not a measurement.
{"formula": "Na2Li3IrO6", "space_group": "C2/m", "property": "relaxed structure and formation energy", "method": {"name": "r²SCAN", "program": "The DFT code, and the DFT code for spin–orbit coupling, in r²SCAN's locally collinear form", "known_error": "On oxides and halides in our tests, it missed measured formation enthalpies by 0.07 eV per atom and volumes by 1% on average. Its competing phases and elements may have used any of our builds. Put on one zero, their energies agreed within 0.13 meV per atom in nine of ten, but about one magnetic run in fifty ended in another state."}, "notes": ["A learned potential took the relaxation's first steps, and DFT finished it. No distortion of lower symmetry was looked for, except any that an order of spins or orbitals brings, so the crystal may be unstable against one.", "The values with spin–orbit coupling rest on a further run, with no atom moved and the spins started along c. All the others leave it out.", "The hull is built from a list of measured and predicted phases of these elements, in the same method. Most of those were relaxed by a learned potential and then loosely by DFT, which in a few left the potential's cell as it was.", "In our tests the cohesive energies of 22 transition metals missed by 0.4 eV per atom on average, and a compound carries its elements' errors in proportion.", "The states at the Fermi level are averaged over about 0.1 eV.", "A label such as Li1 counts that element's sites, in the structure's order.", "The formation energy is relative to bcc Na, bcc Li, fcc Ir and O₂ molecules.", "Our list of phases has no other structure of this formula, so none was compared.", "Without a U, r²SCAN can turn an insulating oxide or halide with moments into a metal.", "The magnetic orders were compared without spin–orbit coupling, which is strong on Ir, and can change which is lowest.", "r²SCAN can give a metal moments that are too large, or that the real one lacks, and can choose the wrong order."], "structure": {"cell": {"a": 5.417, "b": 9.571, "c": 5.056, "beta": 110.89}, "sites": [["Na", "4g", 0, 0.17, 0], ["Li", "2c", 0, 0, 0.5], ["Li", "4h", 0, 0.3513, 0.5], ["Ir", "2b", 0, 0.5, 0], ["O", "4i", 0.2899, 0, 0.2323], ["O", "8j", 0.219, 0.361, 0.2456]], "relaxed_in": "r²SCAN", "before_relaxation": {"source": "a calculated one from the Alexandria database", "space_group": "C2/m", "cell": {"a": 5.488, "b": 9.824, "c": 5.139, "beta": 110.3}, "sites": [["Na", "4g", 0, 0.1711, 0], ["Li", "2c", 0, 0, 0.5], ["Li", "4h", 0, 0.3576, 0.5], ["Ir", "2b", 0, 0.5, 0], ["O", "4i", 0.2853, 0, 0.2303], ["O", "8j", 0.216, 0.3626, 0.2442]]}}, "values": {"formation_energy_eV_per_atom": -1.527, "energy_above_hull_meV_per_atom": 47, "cohesive_energy_eV_per_atom": 4.11, "band_gap_eV": 0.0, "states_at_fermi_level_per_eV_per_atom": 0.34, "unenhanced_sommerfeld_coefficient_mJ_per_K2_per_mol_of_atoms": 0.79, "density_g_per_cm3": 4.81, "volume_Å3_per_atom": 10.2, "magnetic_order": "ferromagnetic", "kind_of_order_is_decided_in_this_method": true, "net_moment_μB_per_formula_unit": 2.0, "formation_energy_with_spin_orbit_eV_per_atom": -1.535, "band_gap_with_spin_orbit_eV": 0.0, "states_at_fermi_level_with_spin_orbit_per_eV_per_atom": 0.36, "dimensions_of_bonding": 3, "is_polar": false, "nearest_neighbours_Å": {"Ir–O": 1.9, "Li–O": 2.01, "Na–O": 2.28}, "neighbours": {"Na": "6 O (2 at 2.28, 2 at 2.29 and 2 at 2.30 Å) [NaO₆ octahedron, angles 74 to 99°]", "Li1": "6 O (4 at 2.08 and 2 at 2.41 Å) [LiO₆ octahedron, uneven bonds, angles 79 to 101°]", "Li2": "6 O (2 at 2.01, 2 at 2.04 and 2 at 2.59 Å) [LiO₆ octahedron, uneven bonds, angles 77 to 97°]", "Ir": "6 O (2 at 1.90 and 4 at 1.92 Å) [IrO₆ octahedron]", "O1": "1 Ir at 1.90 Å, 3 Li (2 at 2.01 and 1 at 2.41 Å) and 2 Na at 2.28 Å", "O2": "1 Ir at 1.92 Å, 3 Li (1 at 2.04, 1 at 2.08 and 1 at 2.59 Å) and 2 Na at 2.29 and 2.30 Å"}, "shortest_distances_of_other_pairs_Å": {"Li–Li": 2.85, "Li–Ir": 2.9, "Na–Li": 2.98, "Na–Na": 3.11, "Na–Ir": 3.16}, "lowest_mixture_of_other_formulas": [{"formula": "Li5IrO6", "space_group": "C2/m", "share_of_atoms": 0.529, "formation_energy_eV_per_atom": -1.667, "structure_is_from": "Alexandria"}, {"formula": "Na4IrO5", "space_group": "P-1", "share_of_atoms": 0.392, "formation_energy_eV_per_atom": -1.471, "structure_is_by_analogy": true}, {"formula": "NaLi3(O2)2", "space_group": "P-3m1", "share_of_atoms": 0.078, "formation_energy_eV_per_atom": -1.453, "structure_is_from": "our own calculations"}], "energy_above_that_mixture_meV_per_atom": 47}, "notes_on_the_results": {"notes": ["Through its 6 O, Na shares edges with 3 Na, 6 Li and 3 Ir, and corners with 6 Li. Through its 6 O, each Li shares edges with 4 Na, 6 Li and 2 Ir, and corners with 4 Na and 2 Ir. Through its 6 O, Ir shares edges with 6 Na and 6 Li, and corners with 6 Li.", "The spins' common axis was held where it started, and another may be lower in energy.", "With spin–orbit coupling, Ir's spin density can point many ways within each atom, and r²SCAN has no unique form for that. The run with it takes the locally collinear form, which follows the spin's direction at each point. The gap and Ir's spin can depend strongly on that choice, and on the code. The projected form, which is the DFT code's default and takes only the spin along one axis, tends to give narrower gaps, and the multicollinear form wider ones. None is known to be the most accurate. We haven't tested this form's energies or densities of states against another code."]}, "run_times": {"relaxation_and_ground_state": ["The learned potential PET-MAD, first guess at the structure, which DFT may not use (12 atoms): 16 s on 4 vCPUs (AMD EPYC).", "r²SCAN single point, 8 runs (12 atoms): from 9 s (135 k-points, light settings) to 19 s (192 k-points, spin-polarised, light settings) on 4 vCPUs (Intel Xeon), summing to 2.1 min.", "r²SCAN single point, 9 runs (spin-polarised): from 8 s (24 atoms, 81 k-points, light settings) to 78 s (24 atoms, 432 k-points) on 16 vCPUs, summing to 3.5 min.", "r²SCAN relaxation, 2 runs (spin-polarised): 46 s (12 atoms, 336 k-points, 6 steps) and 2.8 min (24 atoms, 432 k-points, 7 steps) on 16 vCPUs (Intel Xeon).", "r²SCAN single point with band energies, 2 runs (12 atoms, 864 k-points, spin-polarised): 31 s (bands at 29 k-points) and 43 s (bands at 498 k-points) on 16 vCPUs (Intel Xeon).", "r²SCAN single point (12 atoms, 135 k-points, with the density of states on a finer mesh, spin-polarised): 64 s on 4 vCPUs (Intel Xeon).", "r²SCAN+SOC single point (12 atoms, 135 k-points, with the density of states on a finer mesh): 4.1 min on 4 vCPUs (Intel Xeon).", "Together these used 2.7 vCPU-hours."]}}